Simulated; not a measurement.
{"what": "Decomposition of WO2Br2 in the gas", "formula": "WO2Br2", "about": "The first step by which one uncharged molecule falls into two, in the gas, which competes with atomic layer deposition. Routes of several steps, chains of radicals, reactions between molecules and those on surfaces weren't searched, and any of them can be far faster. The molecule is a precursor, a co-reactant or a possible by-product of a cycle that deposits a conductor, and may never have been made. Formulas show which atoms are joined, and no multiple bonds.", "method": {"program": "The DFT code, in Gaussian basis sets, with all electrons and scalar relativity (X2C), but for the values that are marked as in plane waves.", "search": "The learned potential OrbMol-v2 searched each species' shapes, conformers and spins. It also ranked the breaking of every bond outside a ring, and the usual eliminations, in which an atom or group moves through a ring of up to six to another that then leaves. It sought the saddles of up to six with low products. DFT followed the loss of each ligand from a metal, and what the potential found likeliest of the rest. Retro-ene steps, those that break two bonds of a ring, and most within one alkyl group weren't searched.", "structures": "The lowest few forms of each low spin, and the saddles, were relaxed in PBE0-D3(BJ), which also gave the harmonic vibrations. That used x2c-TZVPPall on C and H, and the energies' basis on other atoms.", "energies": "Single points on those structures, each with a search for lower electronic states, in x2c-TZVPPall (quadruple zeta from K on) with added diffuse functions, and with no counterpoise correction. Open shells are unrestricted, and so is a singlet where that lowers it. Each species has the spin that is lowest in ωB97M-V, which is the main method, and a saddle has the molecule's. ωB97M(2) is a double hybrid, which can fail badly for a partly filled d shell.", "CCSD(T)": "On restricted Hartree–Fock orbitals, in x2c-TZVPPall, plus MP2's change on going to x2c-QZVPPall with added diffuse functions. Hf to Hg instead have cc-pwCVTZ-PP and cc-pwCVQZ-PP, with core potentials. The valence is correlated, with any shells just under it. It isn't extrapolated to a complete basis.", "plane_waves": "Four functionals that are used on metals' surfaces are shown for comparison, and enter no rate. They are PAW single points on the same structures and spins, with 10 Å or more between periodic images, and cutoffs centred on 510 or 570 eV. RPBE has no dispersion, and optB88-vdW is close kin to rev-vdW-DF2, so their agreement shows little.", "thermal_terms": "An ideal gas of rigid rotors with unscaled harmonic vibrations, in one conformer. The entropy of modes under about 100 cm⁻¹ is damped by Grimme's formula. All the methods share these terms, and the spin–orbit shift.", "charges_and_bond_orders": "Intrinsic charges come from the DFT code's own form of intrinsic atomic orbitals, and bond orders are Wiberg–Mayer indices in similar orbitals.", "rates": "A channel with a saddle has transition-state theory's rate, with no tunnelling. One without is a rough ceiling, as no path was calculated: the equilibrium constant, times the rate at which its products would rejoin at every collision of hard spheres 5 Å across. That ceiling and kT/h cap every channel. A barrier to rejoining, a change of spin or the need to line up can make the real rate lower by powers of ten. Each is then slowed to 100 Pa of N2 by Lindemann and Hinshelwood's formula, with strong collisions and harmonic states. They're forward rates alone, and an error of 10 kJ/mol changes one 8-fold at 300 °C. The shared entropies' error can be tenfold too, and isn't in the spread."}, "check_against_measurements": "On 30 measured transition metals' bond enthalpies (nearly all to F, Cl or methyl, and none of them to Zr or Hf), ωB97M-V is off by a mean of 18 kJ/mol (4.8%), and passes the marks that were set beforehand. Those had too few cases like this molecule's fastest channel to check it. Against 5 measured rates of silanes' and aluminium alkyls' eliminations at high pressure, the rates were off by a mean factor of 18.1 in ωB97M-V, 19.8 in PBE0-D3(BJ) and 86.0 in r²SCAN-D4. As free-energy barriers, in ωB97M-V, 8 differences between them of over 0.2 eV (0.68 on average) were 29% off, and 100% had the right sign. So ωB97M-V missed our pass mark (tenfold, with differences under 50% off and 85% right in sign). No transition metal's rate was checked, nor the slowing at low pressure.", "searched": {"starts_of_the_molecule": 20, "channels_ranked_by_the_learned_potential": 4, "saddles_sought": 0, "saddles_that_it_found": 0}, "doubts": ["Some of these results are doubtful; see the notes after them."], "channels": [{"reaction": "WO2Br2 → WO2Br + Br", "how": "a ligand leaves the metal", "products_less_the_molecule": {"enthalpy_at_298_K_kJ_per_mol": {"ωB97M-V": 364.4, "PBE0-D3(BJ)": 381.9, "r²SCAN-D4": 392.7, "ωB97M(2)": 387.6, "CCSD(T)": 380.3}, "agreement": "They agree on its sign, and span 28 kJ/mol, or 8% of ωB97M-V's.", "the_same_in_plane_waves": {"rev-vdW-DF2": 393.1, "r²SCAN+rVV10": 395.4, "optB88-vdW": 389.7, "RPBE": 361.1}, "spin–orbit_shift_within_those_kJ_per_mol (self-consistent two-component PBE0's)": -16.4, "PBE0-D3(BJ)_entropy_at_298_K_and_1_bar_J_per_mol_K": 150}, "ceiling_on_the_forward_rate_at_300_°C": {"log10_per_s_in_100_Pa_of_N2": {"ωB97M-V": -17.2, "PBE0-D3(BJ)": -18.7, "r²SCAN-D4": -19.6, "ωB97M(2)": -19.1, "CCSD(T)": -18.5}, "in_ωB97M-V": {"at_high_pressure": {"log10_per_s": -15.7, "Arrhenius_energy_kJ_per_mol": 362, "log10_of_the_prefactor_per_s": 17.2}, "log10_of_the_share_of_10_Pa_of_this_reactant_that_this_step_alone_would_split_at_equilibrium": -10.7}}}, {"reaction": "WO2Br2 → WOBr2 + O", "how": "a ligand leaves the metal", "products_less_the_molecule": {"enthalpy_at_298_K_kJ_per_mol": {"ωB97M-V": 650.5, "PBE0-D3(BJ)": 656.8, "r²SCAN-D4": 698.7, "ωB97M(2)": 689.6, "CCSD(T)": 678.8}, "agreement": "They agree on its sign, and span 48 kJ/mol, or 7% of ωB97M-V's.", "the_same_in_plane_waves": {"rev-vdW-DF2": 741.0, "r²SCAN+rVV10": 700.7, "optB88-vdW": 730.7, "RPBE": 689.8}, "spin–orbit_shift_within_those_kJ_per_mol (self-consistent two-component PBE0's)": -5.7, "PBE0-D3(BJ)_entropy_at_298_K_and_1_bar_J_per_mol_K": 159}, "ceiling_on_the_forward_rate_at_300_°C": {"log10_per_s_in_100_Pa_of_N2": {"ωB97M-V": -41.4, "PBE0-D3(BJ)": -42.0, "r²SCAN-D4": -45.7, "ωB97M(2)": -44.9, "CCSD(T)": -43.9}, "in_ωB97M-V": {"at_high_pressure": {"log10_per_s": -41.1, "Arrhenius_energy_kJ_per_mol": 648, "log10_of_the_prefactor_per_s": 18.0}, "log10_of_the_share_of_10_Pa_of_this_reactant_that_this_step_alone_would_split_at_equilibrium": -23.5}}}], "these_channels_together": {"conditions": "10 Pa of the vapour in 100 Pa of N2. In ωB97M-V at 300 °C the fastest is WO2Br2 → WO2Br + Br, which has only a ceiling. It's for single molecules, with no oligomer counted.", "fastest_of_them_at_300_°C": "the same in every method", "log10_of_the_ceiling_on_the_forward_rate_per_s": {"100 °C": {"ωB97M-V": -34.1, "PBE0-D3(BJ)": -36.5, "r²SCAN-D4": -37.9, "ωB97M(2)": -37.2, "CCSD(T)": -36.3}, "200 °C": {"ωB97M-V": -23.8, "PBE0-D3(BJ)": -25.6, "r²SCAN-D4": -26.7, "ωB97M(2)": -26.2, "CCSD(T)": -25.5}, "300 °C": {"ωB97M-V": -17.2, "PBE0-D3(BJ)": -18.7, "r²SCAN-D4": -19.6, "ωB97M(2)": -19.1, "CCSD(T)": -18.5}, "400 °C": {"ωB97M-V": -12.7, "PBE0-D3(BJ)": -13.9, "r²SCAN-D4": -14.6, "ωB97M(2)": -14.3, "CCSD(T)": -13.8}}, "spread_across_methods_in_powers_of_ten": {"100 °C": 3.8, "200 °C": 2.9, "300 °C": 2.3, "400 °C": 2.0}, "°C_at_which_the_ceiling_on_the_forward_rate_reaches_0.01_per_s": {"ωB97M-V": "over 800", "PBE0-D3(BJ)": "over 800", "r²SCAN-D4": "over 800", "ωB97M(2)": "over 800", "CCSD(T)": "over 800"}, "°C_at_which_WO2Br2 → WO2Br + Br_alone_would_split_1%_of_10_Pa_of_its_reactant_at_equilibrium": {"ωB97M-V": "over 800", "PBE0-D3(BJ)": "over 800", "r²SCAN-D4": "over 800", "ωB97M(2)": "over 800", "CCSD(T)": "over 800"}}, "species": [{"species": "WO2Br2", "spin_in_ωB97M-V": "singlet", "in_PBE0-D3(BJ)": {"ligands": [{"ligand": "Br", "count": 2, "distances_Å": {"W–Br": [2.392]}, "summed_bond_order": 0.93, "intrinsic_charge_e": -0.27}, {"ligand": "O", "count": 2, "distances_Å": {"W–O": [1.686]}, "summed_bond_order": 1.85, "intrinsic_charge_e": -0.52}], "centre's_charge_e": {"intrinsic": 1.58, "Bader": 2.58}, "dipole_moment_D": 2.22, "highest_filled_level_eV": -9.36, "orbital_gap_eV": 5.98, "zero_point_energy_kJ_per_mol": 22.0, "entropy_at_298_K_J_per_mol_K": 365, "atoms_Å": "W 0.000 0.000 0.000; Br 2.373 0.224 0.200; Br -0.961 -1.412 1.675; O -0.369 -0.619 -1.524; O -0.708 1.527 0.094"}}, {"species": "WO2Br", "spin_in_ωB97M-V": "doublet", "spins_relaxed_in_DFT": ["doublet"], "in_PBE0-D3(BJ)": {"ligands": [{"ligand": "Br", "count": 1, "distances_Å": {"W–Br": [2.405]}, "summed_bond_order": 0.9, "intrinsic_charge_e": -0.34}, {"ligand": "O", "count": 2, "distances_Å": {"W–O": [1.692]}, "summed_bond_order": 1.89, "intrinsic_charge_e": -0.56}], "centre's_charge_e": {"intrinsic": 1.46, "Bader": 2.27}, "atoms_Å": "W 0.000 0.000 0.000; Br -2.322 0.497 0.376; O 0.442 -1.197 -1.111; O 1.148 1.243 0.024"}}, {"species": "Br", "spin_in_ωB97M-V": "doublet"}, {"species": "WOBr2", "spin_in_ωB97M-V": "triplet", "spins_relaxed_in_DFT": ["singlet", "triplet"], "other_low_spins'_electronic_energies_over_it_kJ_per_mol": {"broken-symmetry singlet": {"ωB97M-V": 9.1, "PBE0-D3(BJ)": 17.2, "r²SCAN-D4": 5.0, "ωB97M(2)": 8.5}}, "in_PBE0-D3(BJ)": {"ligands": [{"ligand": "Br", "count": 2, "distances_Å": {"W–Br": [2.406]}, "summed_bond_order": 0.91, "intrinsic_charge_e": -0.35}, {"ligand": "O", "count": 1, "distances_Å": {"W–O": [1.668]}, "summed_bond_order": 2.04, "intrinsic_charge_e": -0.48}], "centre's_charge_e": {"intrinsic": 1.17, "Bader": 1.87}, "atoms_Å": "W 0.000 0.000 0.000; Br -2.240 0.573 0.668; Br 0.585 -2.127 -0.963; O 1.206 1.132 0.215"}}, {"species": "O", "spin_in_ωB97M-V": "triplet", "other_low_spins'_electronic_energies_over_it_kJ_per_mol": {"broken-symmetry singlet": {"ωB97M-V": 85.8, "PBE0-D3(BJ)": 72.3, "r²SCAN-D4": 61.5, "ωB97M(2)": 87.5}}}], "relaxed_again_in_plane_waves": {"method": "From the same search, relaxed in rev-vdW-DF2 with the spin held, and with vibrations by finite differences. Its entropy is harmonic, at 1 bar, with softer modes raised to 50 cm⁻¹.", "species": [{"species": "WO2Br2", "in_rev-vdW-DF2": {"spin": "singlet", "entropy_at_298_K_J_per_mol_K": 370, "wavenumbers_cm⁻¹_(imaginary_as_negative)": "75 137 193 201 253 305 352 967 1004"}}]}, "notes_on_the_results": {"doubts": ["ωB97M-V's energy of WO2Br2 → WOBr2 + O is 28 kJ/mol below CCSD(T)'s 690 (both electronic), so the main value is unsure.", "In ωB97M-V the broken-symmetry singlet of WOBr2 is only 9 kJ/mol higher, which is too little to be sure of its spin."]}, "run_times": ["search over shapes, conformers and spins, with the learned potential OrbMol-v2, 3 runs (4 to 5 atoms): 20 to 32 s each on 4 vCPUs (Intel Xeon).", "rev-vdW-DF2 relaxations and vibrations in plane waves, in the DFT code (5 atoms): 992 s on 8 vCPUs (Intel Xeon).", "single points in four functionals in plane waves, in the DFT code, 6 runs (1 to 5 atoms): 57 to 259 s each on 8 vCPUs (AMD EPYC, Intel Xeon).", "PBE0-D3(BJ) relaxations and vibrations, in the DFT code, 5 runs (1 to 5 atoms): 6 to 10,841 s each on 4 vCPUs (AMD EPYC, Intel Xeon).", "single points in four functionals, with PBE0's charges and bond orders, in the DFT code, 7 runs (1 to 5 atoms): 4 to 644 s each on 4 vCPUs (AMD EPYC, Intel Xeon).", "survey of the ways to fall apart, with the learned potential OrbMol-v2 (5 atoms): 31 s on 4 vCPUs (Intel Xeon).", "PBE0 single points without and with spin–orbit coupling, in the DFT code, 5 runs (1 to 5 atoms): 3 to 153 s each on 4 vCPUs (AMD EPYC, Intel Xeon).", "CCSD(T) in a triple-zeta basis, and MP2 in a quadruple-zeta one, in the DFT code, 2 runs (4 to 5 atoms): 65 to 214 s each on 16 vCPUs (AMD EPYC).", "CCSD(T) in a triple-zeta basis, and MP2 in a quadruple-zeta one, in the DFT code (4 atoms): 198 s on 8 vCPUs (AMD EPYC).", "CCSD(T) in a triple-zeta basis, and MP2 in a quadruple-zeta one, in the DFT code, 2 runs (1 atoms): 3 to 4 s each on 4 vCPUs (AMD EPYC)."]}